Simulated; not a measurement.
{"formula": "Na3AgHf2Se6", "space_group": "C2/m", "property": "relaxed structure and formation energy", "method": {"name": "r²SCAN", "program": "dft", "known_error": "On compounds other than oxides and halides in our tests, it missed measured formation enthalpies by 0.06 eV per atom and volumes by 1.6% on average. Its competing phases and elements may have used any of our builds. Put on one zero, their energies agreed within 0.13 meV per atom in nine of ten, but about one magnetic run in fifty ended in another state."}, "notes": ["A learned potential took the relaxation's first steps, and DFT finished it. No distortion of lower symmetry was looked for, except any that an order of spins or orbitals brings, so the crystal may be unstable against one.", "The values with spin–orbit coupling rest on a further run, with no atom moved. All the others leave it out.", "The hull is built from a list of measured and predicted phases of these elements, in the same method. Most of those were relaxed by a learned potential and then loosely by DFT, which in a few left the potential's cell as it was.", "In our tests the cohesive energies of 22 transition metals missed by 0.4 eV per atom on average, and a compound carries its elements' errors in proportion.", "A label such as Na1 counts that element's sites, in the structure's order.", "The formation energy is relative to bcc Na, fcc Ag, hcp Hf and trigonal Se.", "Our list of phases has no other structure of this formula, so none was compared.", "r²SCAN puts Cu's and Ag's filled d levels too high, so such a compound's gap is typically 0.6 to 1.1 eV too narrow, and can close."], "structure": {"cell": {"a": 6.869, "b": 11.91, "c": 7.239, "beta": 108.56}, "sites": [["Na", "2a", 0, 0, 0], ["Na", "4g", 0, 0.3434, 0], ["Ag", "2d", 0, 0.5, 0.5], ["Hf", "4h", 0, 0.1688, 0.5], ["Se", "4i", 0.2169, 0, 0.7207], ["Se", "8j", 0.2453, 0.1792, 0.276]], "relaxed_in": "r²SCAN", "before_relaxation": {"source": "a calculated one from the Alexandria database", "space_group": "C2/m", "cell": {"a": 6.906, "b": 11.971, "c": 7.321, "beta": 108.46}, "sites": [["Na", "2a", 0, 0, 0], ["Na", "4g", 0, 0.3433, 0], ["Ag", "2d", 0, 0.5, 0.5], ["Hf", "4h", 0, 0.169, 0.5], ["Se", "4i", 0.2154, 0, 0.7193], ["Se", "8j", 0.2454, 0.1794, 0.2776]]}}, "values": {"formation_energy_eV_per_atom": -1.343, "energy_above_hull_meV_per_atom": 19, "cohesive_energy_eV_per_atom": 4.18, "band_gap_eV": 1.54, "gap_is_direct": true, "least_direct_gap_eV": 1.54, "density_g_per_cm3": 5.96, "volume_Å3_per_atom": 23.39, "magnetic_order": "none", "formation_energy_with_spin_orbit_eV_per_atom": -1.341, "band_gap_with_spin_orbit_eV": 1.52, "least_direct_gap_with_spin_orbit_eV": 1.52, "dimensions_of_bonding": 3, "is_polar": false, "nearest_neighbours_Å": {"Hf–Se": 2.68, "Na–Se": 2.87, "Ag–Se": 2.88}, "neighbours": {"Na1": "6 Se (2 at 2.87 and 4 at 3.04 Å) [NaSe₆ octahedron, angles 81 to 99°]", "Na2": "6 Se (2 at 2.92, 2 at 2.97 and 2 at 3.06 Å) [NaSe₆ octahedron, angles 80 to 102°]", "Ag": "6 Se (2 at 2.88 and 4 at 2.90 Å) [AgSe₆ octahedron, angles 85 to 95°]", "Hf": "6 Se (2 at 2.68, 2 at 2.69 and 2 at 2.70 Å) [HfSe₆ octahedron, angles 84 to 95°]", "Se1": "2 Hf at 2.70 Å, 3 Na (1 at 2.87 and 2 at 2.97 Å) and 1 Ag at 2.88 Å", "Se2": "2 Hf at 2.68 and 2.69 Å, 1 Ag at 2.90 Å and 3 Na (1 at 2.92, 1 at 3.04 and 1 at 3.06 Å)"}, "shortest_distances_of_other_pairs_Å": {"Na–Na": 3.73, "Hf–Hf": 3.94, "Ag–Hf": 3.94}, "lowest_mixture_of_other_formulas": [{"formula": "Na2HfSe3", "space_group": "C2/m", "share_of_atoms": 0.75, "formation_energy_eV_per_atom": -1.535, "structure_is_by_analogy": true}, {"formula": "Ag2Se", "space_group": "P2_12_12_1", "share_of_atoms": 0.125, "formation_energy_eV_per_atom": -0.132, "structure_is_from": "the Materials Project"}, {"formula": "HfSe2", "space_group": "P-3m1", "share_of_atoms": 0.125, "formation_energy_eV_per_atom": -1.554, "structure_is_from": "the Materials Project"}], "energy_above_that_mixture_meV_per_atom": 19}, "notes_on_the_results": {"notes": ["Through its 6 Se, each Na shares edges with 6 Na, 2 Ag and 4 Hf, and corners with 2 Ag and 4 Hf. Through its 6 Se, Ag shares edges with 6 Na and 6 Hf, and corners with 6 Na. Through its 6 Se, Hf shares edges with 6 Na, 3 Ag and 3 Hf, and corners with 6 Na.", "No moments survive from a start with parallel spins.", "The band gap is direct, at the zone-boundary point k = (0, 1, 0). Here k is in the reciprocal axes of the conventional cell."]}, "run_times": {"relaxation_and_ground_state": ["The learned potential PET-MAD, first guess at the structure, which DFT may not use (12 atoms): 9 s on 4 vCPUs (Intel Xeon).", "r²SCAN single point, 2 runs (12 atoms): 9 s (3×3×3 k-mesh) and 28 s (32 k-points, spin-polarised) on 4 vCPUs (Intel Xeon).", "r²SCAN single point (12 atoms, 180 k-points): 14 s on 16 vCPUs (Intel Xeon).", "r²SCAN relaxation (12 atoms, 32 k-points, 4 steps): 31 s on 4 vCPUs (Intel Xeon).", "r²SCAN single point with band energies (12 atoms, 36 k-points, bands at 64 k-points): 8 s on 16 vCPUs (Intel Xeon).", "r²SCAN single point with band energies (12 atoms, 36 k-points, bands at 5 k-points): 19 s on 4 vCPUs (Intel Xeon).", "r²SCAN+SOC single point with band energies (12 atoms, 3×3×3 k-mesh, bands at 11 k-points): 11 s on 16 vCPUs (Intel Xeon).", "Together these used 15 vCPU-minutes."]}}